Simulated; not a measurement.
{"formula": "C22H26CuF6N6O2Si", "space_group": "P-1", "property": "magnetic ordering temperature, exchange couplings and magnons", "method": {"name": "r²SCAN+rVV10 fit to collinear orders' energies, with a classical Monte Carlo", "program": "The DFT code and UppASD 6.0.2", "known_error": "Our tests had too few crystals with such spins to give its error."}, "notes": ["These values belong to the calculated collinear order, which may well not be the real one, and another order would have others.", "The couplings are from the energies of collinear orders, with the relaxed crystal held. 12 runs were made, in cells of up to 128 atoms. The k-meshes have 12 points.", "This fit gave KCuF₃ five times its measured temperature, so with spins on Cu its temperatures may be far too high.", "The remaining notes are on the crystal's structure and ground state.", "Without a U, the gap in r²SCAN+rVV10 of a compound with moments on an open d shell can be several times too narrow.", "r²SCAN+rVV10 can choose the wrong magnetic order, or give one to a crystal that really has none."], "caution": "The crystal's structure or ground state is in some doubt; see the notes after the results.", "values": {"curie_temperature_K": null}, "structure": {"cell": {"a": 7.884, "b": 8.312, "c": 9.763, "alpha": 112.2, "beta": 90.78, "gamma": 100.58}, "sites": [["N", "2i", 0.1255, 0.0559, 0.8413], ["N", "2i", 0.2063, 0.908, 0.0335], ["N", "2i", 0.2421, 0.7994, 0.7785], ["H", "2i", -0.0004, 0.4581, 0.1584], ["H", "2i", 0.0372, 0.4783, 0.3447], ["H", "2i", 0.0604, 0.3007, 0.9018], ["H", "2i", 0.1612, 0.3473, 0.6742], ["H", "2i", 0.2045, 0.5707, 0.2596], ["H", "2i", 0.2002, 0.0169, 0.2598], ["H", "2i", 0.25, 0.3024, 0.2466], ["H", "2i", 0.2754, 0.1093, 0.4841], ["H", "2i", 0.2873, 0.7044, 0.694], ["H", "2i", 0.3024, 0.8364, 0.5314], ["H", "2i", 0.4118, 0.852, 0.3113], ["H", "2i", 0.4478, 0.6185, 0.8397], ["H", "2i", 0.47, 0.3576, 0.9031], ["Cu", "1a", 0, 0, 0], ["Si", "1h", 0.5, 0.5, 0.5], ["C", "2i", 0.0962, 0.4599, 0.2405], ["C", "2i", 0.1141, 0.2022, 0.8157], ["C", "2i", 0.1666, 0.2264, 0.69], ["C", "2i", 0.2003, 0.933, 0.7437], ["C", "2i", 0.2304, 0.0906, 0.5824], ["C", "2i", 0.246, 0.9418, 0.6076], ["C", "2i", 0.2585, 0.9266, 0.1714], ["C", "2i", 0.2794, 0.8051, 0.9179], ["C", "2i", 0.3747, 0.8357, 0.1992], ["C", "2i", 0.3946, 0.7027, 0.9364], ["C", "2i", 0.4405, 0.7181, 0.0781], ["O", "2i", 0.1514, 0.2951, 0.1816], ["F", "2i", 0.2933, 0.5138, 0.5436], ["F", "2i", 0.4255, 0.2963, 0.3618], ["F", "2i", 0.4784, 0.5964, 0.3787]], "relaxed_in": "r²SCAN+rVV10", "starting_structure": "a measured one from the Crystallography Open Database"}, "ground_state": {"method": "r²SCAN+rVV10", "program": "dft", "energy_above_hull_meV_per_atom": 207, "magnetic_order": "ferromagnetic", "kind_of_order_is_decided_in_this_method": false}, "notes_on_the_results": {"notes": ["They are fitted to E = −Σ J e·e over pairs of unit vectors, so a positive J favours parallel spins. There are 3 couplings, out to 9.8 Å, which take in those of longer bonds. Of the couplings, 1 is too small to tell from none, and taken as none. The fit misses the energies by 0.00 meV per spin, where those energies span 0.01 meV per spin. The spins are Cu 1.0 μB, by the orders' net moments.", "No coupling reaches 0.01 meV, so its spins are as good as free, and there are no values.", "The remaining notes are on the crystal's structure and ground state.", "The magnetic order is undecided, since the lowest states are too close to rank with confidence. The spins lie 7.9 Å or more apart and hardly couple, so they would be paramagnetic at all but the lowest temperatures."]}, "run_times": {"this_property": ["r²SCAN+rVV10 single point, 12 runs (128 atoms, 12 k-points, spin-polarised): 26 to 72 s each on 16 vCPUs, summing to 8.7 min."]}}